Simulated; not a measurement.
{"series": "dissociative adsorption, as the site changes (reaction: SbH₃(g) → SbH₂* + H*; crystal: Ge; face: (001)-2×1; cover of the other sites: none; site's atoms: Ge and Sn)", "what_changes": "the site", "about": "These values are gathered from the members' own records, and the series may have further members that aren't given here. A pair of members is compared in the methods that have both. The methods disagree on it if two put it in opposite orders, each by more than any stated margin, and it's otherwise too close to tell if one is within that margin. Signs are counted likewise. A percentage is null where the mean size is within the margin. Agreement between methods doesn't show that they're right.", "quantities": [{"quantity": "the barrier from the lowest earlier minimum on the surface to the saddle, in eV"}, {"quantity": "the largest rise on the whole way from the reactants to the products, any desorption included, in eV"}, {"quantity": "the saddle's energy from the gas, in eV"}, {"quantity": "the adsorption energy, in eV", "methods_and_checks": ["Plane-wave PAW DFT on slabs in the DFT code, with no zero-point terms. A learned potential proposed the structures, r²SCAN+rVV10 converged them, and any other method is a single point on those. This sort of step missed our check against measurements. Against 3 measured activation energies of hydrides' and HCl's sticking on Si(001) and Ge(001), with zero-point terms added and the lowest of our mechanisms for each, r²SCAN+rVV10 was off by 0.33 eV on average (98% of their mean size), and too low in each. On the same structures the error was 0.26 eV (77%) in HSE06-D3(BJ), 0.21 eV (62%) in rev-vdW-DF2, 0.19 eV (57%) in RPBE. An apparent activation energy of sticking is only a rough measure of the saddle's energy from the gas. RPBE has no dispersion term, so can put a state that dispersion binds, as it does a large adsorbed molecule, far too high. The methods' agreement is therefore also counted without it."], "members": [{"member": "at neighbouring atoms of two dimers in one row (bare Ge and bare Sn)", "note": "Its own record lists a doubt. In its lowest product a fragment is also bonded to a further atom of the surface, and other members may have missed such a form. Its reaction energy is for the product in which SbH₂ goes to the Sn atom and H to the Ge atom, and its other values are for a path on which SbH₂ goes to the Ge atom and H to the Sn atom.", "r²SCAN+rVV10": -0.8, "HSE06-D3(BJ)": -1.01, "rev-vdW-DF2": -0.61, "RPBE": -0.15}, {"member": "at the two atoms of one dimer (bare Ge and bare Sn)", "note": "Its own record lists a doubt. Its reaction energy is for the product in which SbH₂ goes to the Sn atom and H to the Ge atom, and its other values are for a path on which SbH₂ goes to the Ge atom and H to the Sn atom.", "r²SCAN+rVV10": -0.88, "HSE06-D3(BJ)": -1.06, "rev-vdW-DF2": -0.65, "RPBE": -0.2}], "agreement": {"margin": 0.03, "all methods but RPBE": {"on_each_member's_sign": {"agree": 2, "disagree": 0}, "on_each_pair's_order": {"agree": 1, "disagree": 0}}, "all methods": {"on_each_member's_sign": {"agree": 2, "disagree": 0}, "on_each_pair's_order": {"agree": 1, "disagree": 0}}, "HSE06-D3(BJ) against r²SCAN+rVV10": {"on_each_member's_sign": {"agree": 2, "disagree": 0}, "on_each_pair's_order": {"agree": 1, "disagree": 0}, "mean_difference": -0.195, "mean_absolute_difference_as_percent_of_the_mean_size": 23.2, "mean_absolute_difference_in_changes_between_members_as_percent_of_their_mean_size": 37.5}, "rev-vdW-DF2 against r²SCAN+rVV10": {"on_each_member's_sign": {"agree": 2, "disagree": 0}, "on_each_pair's_order": {"agree": 1, "disagree": 0}, "mean_difference": 0.21, "mean_absolute_difference_as_percent_of_the_mean_size": 25.0, "mean_absolute_difference_in_changes_between_members_as_percent_of_their_mean_size": 50.0}, "RPBE against r²SCAN+rVV10": {"on_each_member's_sign": {"agree": 2, "disagree": 0}, "on_each_pair's_order": {"agree": 1, "disagree": 0}, "mean_difference": 0.665, "mean_absolute_difference_as_percent_of_the_mean_size": 79.2, "mean_absolute_difference_in_changes_between_members_as_percent_of_their_mean_size": 37.5}}}, {"quantity": "the reaction energy, in eV", "methods_and_checks": ["Plane-wave PAW DFT on slabs in the DFT code, with no zero-point terms. A learned potential proposed the structures, r²SCAN+rVV10 converged them, and any other method is a single point on those. This sort of step missed our check against measurements. Against 3 measured activation energies of hydrides' and HCl's sticking on Si(001) and Ge(001), with zero-point terms added and the lowest of our mechanisms for each, r²SCAN+rVV10 was off by 0.33 eV on average (98% of their mean size), and too low in each. On the same structures the error was 0.26 eV (77%) in HSE06-D3(BJ), 0.21 eV (62%) in rev-vdW-DF2, 0.19 eV (57%) in RPBE. An apparent activation energy of sticking is only a rough measure of the saddle's energy from the gas. RPBE has no dispersion term, so can put a state that dispersion binds, as it does a large adsorbed molecule, far too high. The methods' agreement is therefore also counted without it."], "members": [{"member": "at neighbouring atoms of two dimers in one row (bare Ge and bare Sn)", "note": "Its own record lists a doubt. In its lowest product a fragment is also bonded to a further atom of the surface, and other members may have missed such a form. Its reaction energy is for the product in which SbH₂ goes to the Sn atom and H to the Ge atom, and its other values are for a path on which SbH₂ goes to the Ge atom and H to the Sn atom.", "r²SCAN+rVV10": -1.58, "HSE06-D3(BJ)": -1.67, "rev-vdW-DF2": -1.27, "RPBE": -0.7}, {"member": "at the two atoms of one dimer (bare Ge and bare Sn)", "note": "Its own record lists a doubt. Its reaction energy is for the product in which SbH₂ goes to the Sn atom and H to the Ge atom, and its other values are for a path on which SbH₂ goes to the Ge atom and H to the Sn atom.", "r²SCAN+rVV10": -1.77, "HSE06-D3(BJ)": -1.86, "rev-vdW-DF2": -1.39, "RPBE": -1.02}], "agreement": {"margin": 0.03, "all methods but RPBE": {"on_each_member's_sign": {"agree": 2, "disagree": 0}, "on_each_pair's_order": {"agree": 1, "disagree": 0}}, "all methods": {"on_each_member's_sign": {"agree": 2, "disagree": 0}, "on_each_pair's_order": {"agree": 1, "disagree": 0}}, "HSE06-D3(BJ) against r²SCAN+rVV10": {"on_each_member's_sign": {"agree": 2, "disagree": 0}, "on_each_pair's_order": {"agree": 1, "disagree": 0}, "mean_difference": -0.09, "mean_absolute_difference_as_percent_of_the_mean_size": 5.4, "mean_absolute_difference_in_changes_between_members_as_percent_of_their_mean_size": 0.0}, "rev-vdW-DF2 against r²SCAN+rVV10": {"on_each_member's_sign": {"agree": 2, "disagree": 0}, "on_each_pair's_order": {"agree": 1, "disagree": 0}, "mean_difference": 0.345, "mean_absolute_difference_as_percent_of_the_mean_size": 20.6, "mean_absolute_difference_in_changes_between_members_as_percent_of_their_mean_size": 36.8}, "RPBE against r²SCAN+rVV10": {"on_each_member's_sign": {"agree": 2, "disagree": 0}, "on_each_pair's_order": {"agree": 1, "disagree": 0}, "mean_difference": 0.815, "mean_absolute_difference_as_percent_of_the_mean_size": 48.7, "mean_absolute_difference_in_changes_between_members_as_percent_of_their_mean_size": 68.4}}}]}